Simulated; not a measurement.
{"formula": "GaAl2Sb3", "space_group": "Cc", "property": "point defect", "of": {"defect": "Ga on Al's site", "site": ["Al", "4a", 0.0005, 0.4165, 1.0003]}, "method": {"name": "DD-RSH-CAM supercell at one k-point, with the atoms held where r²SCAN+rVV10 left them after a search in PBEsol, and corrected for its size", "program": "VASP 6.6.1, with our DFT code for the band gap and the permittivities, and pydefect 0.10.1 for the correction", "known_error": "This sort of defect wasn't checked systematically, but donors' levels deeper than 0.1 eV were 0.4 eV from measured ones on average, and anion vacancies' 0.2 eV."}, "notes": ["Charges from +2 to −2 were calculated, in a supercell of 48 atoms whose images lie 11.5 Å apart. There, at one mean-value k-point, away from Γ, VASP relaxed 14 defect structures with PBEsol, and then, with r²SCAN+rVV10, the best at each charge that the defect held. A relaxation stops, often at its first step in the second functional, once it is predicted to gain under 4 meV more in the first or 8 meV in the second, and that gain is counted. One that runs out of steps may have up to 50 meV left. The size correction (after Kumagai and Oba) uses a static permittivity of 12.7 to 12.8 by axis. Of two sites it is on the one that is lowest at a charge of 0, by 0.00 eV in PBEsol. Its other charges were started only there, and on another site its levels may differ.", "An electron that might trap itself beside it wasn't sought. Only the nearest neighbours are listed, so longer bonds may be left out.", "The remaining notes are on the crystal's structure and ground state.", "The gap in r²SCAN+rVV10 is typically 20 to 30% too narrow, by our tests.", "With spin–orbit coupling a gap in r²SCAN+rVV10 is usually too narrow, so it needn't be nearer the real one than the gap without."], "values": {"host_band_gap_eV": 1.64, "stable_charges": [0], "transition_levels": []}, "structure": {"cell": {"a": 7.518, "b": 13.024, "c": 7.519, "beta": 109.38}, "sites": [["Ga", "4a", 0, 0.0828, 0], ["Al", "4a", -0.0003, 0.2496, 0.5], ["Al", "4a", 0.0005, 0.4165, 1.0003], ["Sb", "4a", 0.1244, 0.0826, 0.3736], ["Sb", "4a", 0.1244, 0.2489, 0.8752], ["Sb", "4a", 0.1266, 0.4166, 0.3756]], "relaxed_in": "r²SCAN+rVV10", "starting_structure": "a calculated one from the Alexandria database"}, "ground_state": {"method": "r²SCAN+rVV10", "program": "our DFT code", "energy_above_hull_meV_per_atom": 3, "magnetic_order": "none"}, "notes_on_the_results": {"notes": ["VASP then ran DD-RSH-CAM on one of the defect's structures and on the perfect cell, with the atoms held. Those are the states that were stable in r²SCAN or might become so, and the hybrid hasn't tested any other charge. The valence-band top is the perfect cell's highest level, moved by r²SCAN's step from its k-point to the true top, and the gap of 1.6 eV is DD-RSH-CAM's by our DFT code. These values leave out spin–orbit coupling, which narrows the ground state's gap by 0.21 eV. DD-RSH-CAM's share of exact exchange falls from 100% at short range to 9% at long range, which is the inverse of the crystal's electronic permittivity, and is half way between at 0.4 Å.", "The defect is neutral at every Fermi level, with no level found in the gap. No positive state was found to be stable in the gap. No negative state was found to be stable in the gap.", "Counting from the valence-band top, the study from r²SCAN+rVV10's energies, in HSE06's gap of 1.6 eV, has no level in the gap.", "At a charge of 0, it has 4 Sb at 2.65 Å, where Al had 4 Sb at 2.66 Å."]}, "run_times": {"this_property": ["Our DFT code, r²SCAN DFPT permittivity and Born charges with their ground state (12 atoms, 4×4×4 k-mesh, 6×6×6 k-mesh for the density and further k-points of its own for the field's response): 4.2 min on 16 vCPUs (AMD EPYC).", "Our DFT code, RPA@r²SCAN dielectric matrix at one q-point with its ground state (12 atoms, 1 k-point, 1,449 empty bands, 150 eV screening cutoff): 29 s on 16 vCPUs (AMD EPYC).", "Our DFT code, DD-RSH-CAM single point (12 atoms, 36 k-points): 2.4 min on 16 vCPUs (AMD EPYC).", "Our DFT code, DD-RSH-CAM's screened stand-in single point with band energies (12 atoms, 36 k-points, bands at 3 k-points): 3.2 min on 16 vCPUs (AMD EPYC).", "Our DFT code, r²SCAN single point, 2 runs (12 atoms): 10 s (3×3×3 k-mesh) and 43 s (5×5×5 k-mesh) on 4 vCPUs.", "Our DFT code, r²SCAN single point with band energies (12 atoms, 3×3×3 k-mesh, bands at 76 k-points): 12 s on 16 vCPUs (Intel Xeon).", "Our DFT code, r²SCAN single point with band energies, 4 runs (12 atoms): from 11 s (3×3×3 k-mesh, bands at 9 k-points) to 20 s (4×4×4 k-mesh, bands at 4 k-points) on 4 vCPUs (AMD EPYC), summing to 67 s.", "Our DFT code, HSE06 single point with band energies (12 atoms, 36 k-points, bands at 2 k-points): 2.2 min on 16 vCPUs (AMD EPYC).", "Our DFT code, r²SCAN DFPT Γ-point phonons, permittivity and Born charges with their ground state (12 atoms, 4×4×4 k-mesh, 6×6×6 k-mesh for the density and further k-points of its own for the field's response): 4.3 min on 16 vCPUs (AMD EPYC).", "pydefect, finite-size charge corrections, 12 runs: 2 s each on 4 vCPUs (Intel Xeon), summing to 24 s.", "Its runs, timed or not, include those on the perfect crystal, and the semilocal search for the defect's structures."]}}